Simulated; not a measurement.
{"formula": "YMn2Al5", "space_group": "I4/mmm", "property": "electric field gradients and quadrupole couplings", "method": {"name": "r²SCAN", "program": "dft", "known_error": "In our tests on 74 crystals, none a known magnet or with a U, 83 quadrupole couplings lay typically 10% from the measured ones, but small ones can be far off, and in four salts with nearly degenerate d orbitals Fe's Mössbauer splittings were mostly 1.6 to 3 times too large."}, "notes": ["The gradients are for atoms at rest. Vzz is the tensor's principal value of largest size. A coupling is the size of eQVzz/h, for the isotope's tabulated quadrupole moment Q (Stone, IAEA, INDC(NDS)-0833, 2021). A site's number counts its element's sites in the structure's order.", "The gradients are those of the magnetic state, whose order, uneven filling of the orbitals or slight distortion can give a site a gradient or an asymmetry that the structure's symmetry forbids. Where it makes a site's atoms differ, the largest is given. An NQR line leaves out the hyperfine field of that order, which would split it.", "The remaining notes are on the crystal's structure and ground state.", "r²SCAN can give a metal moments that are too large, or that the real one lacks, and can choose the wrong order."], "caution": "Some of these results are doubtful; see the notes after them.", "structure": {"cell": {"a": 4.086, "c": 15.908}, "sites": [["Y", "2a", 0, 0, 0], ["Mn", "4e", 0, 0, 0.242], ["Al", "2b", 0, 0, 0.5], ["Al", "8g", 0, 0.5, 0.1417]], "relaxed_in": "r²SCAN", "starting_structure": "a calculated one from the Alexandria database"}, "values": {"sites": {"Y": {"Vzz_1e21_V_per_m2": 2.63, "asymmetry": 0.0}, "Mn": {"Vzz_1e21_V_per_m2": 1.71, "asymmetry": 0.0, "isotope": "55Mn", "quadrupole_coupling_size_MHz": 13.6, "highest_NQR_line_MHz": 4.09}, "Al1": {"Vzz_1e21_V_per_m2": 2.38, "asymmetry": 0.0, "Vzz_axis": "along c", "isotope": "27Al", "quadrupole_coupling_size_MHz": 8.45, "highest_NQR_line_MHz": 2.53}, "Al2": {"Vzz_1e21_V_per_m2": 1.54, "asymmetry": 0.19, "Vzz_axis": "at right angles to c", "isotope": "27Al", "quadrupole_coupling_size_MHz": 5.46, "highest_NQR_line_MHz": 1.63}}}, "ground_state": {"method": "r²SCAN", "program": "dft", "energy_above_hull_meV_per_atom": 59, "magnetic_order": "antiferromagnetic"}, "notes_on_the_results": {"notes": ["By Löwdin's projections, Al1's p orbital along the axis of Vzz holds 0.59 electrons, and the two across it 0.73 each on average; Al2's p orbital along the axis of Vzz holds 0.72 electrons, and the two across it 0.82 each on average. These counts move charge from anions to cations, so they compare only between sites with like neighbours, and to about 0.03 electron. In our tests an imbalance of under 0.2 electron followed the gradient poorly.", "At Y and Mn, a coarser mesh of k-points may change the gradient by up to a quarter, or by 0.04 × 10²¹ V/m² where it is small."]}, "run_times": {"this_property": ["r²SCAN single point with electric field gradients, 2 runs (16 atoms, spin-polarised): 13 s (324 k-points) and 17 s (726 k-points) on 16 vCPUs (AMD EPYC).", "r²SCAN single point (16 atoms, 392 k-points, spin-polarised): 22 s on 16 vCPUs (AMD EPYC).", "Together these used 14 vCPU-minutes."]}}